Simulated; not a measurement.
{"formula": "SrBi2PdO6", "space_group": "R3", "property": "spin–orbit splittings at the band edges", "method": {"name": "r²SCAN with spin–orbit coupling", "program": "dft", "known_error": "In our tests on 11 semiconductors with no atom heavier than tellurium, r²SCAN's split-off energies were typically 5% under the measured ones (in Carrier and Wei, arXiv:cond-mat/0403409), while its gaps are usually too narrow, and its spin splittings have had only one test against measurement (Sakano et al., arXiv:1205.3005)."}, "notes": ["The bands, and so the gap, were made self-consistent with spin–orbit coupling, with no atom moved.", "Coordinates of k are in the reciprocal axes of the conventional cell.", "The remaining notes are on the crystal's structure and ground state.", "In our tests on compounds of Rh, Ir, Pd, Pt or Au with oxygen or a halogen, the gap in r²SCAN was typically 30 to 50% narrower than HSE06's, which may itself be too wide."], "caution": "Some of these results are doubtful; see the notes after them.", "structure": {"cell": {"a": 5.918, "c": 14.799}, "sites": [["Sr", "3a", 0, 0, 0], ["Bi", "3a", 0, 0, 0.2205], ["Bi", "3a", 0, 0, 0.7302], ["Pd", "3a", 0, 0, 0.5226], ["O", "9b", 0.015, 0.7527, 0.6083], ["O", "9b", 0.0598, 0.333, 0.1199]], "relaxed_in": "r²SCAN", "starting_structure": "a calculated one from the Alexandria database"}, "values": {"r²SCAN_gap_without_the_coupling_eV": 1.29, "r²SCAN_gap_with_the_coupling_eV": 1.22, "valence_top_at": "near k = (0, 0, 1.25)", "conduction_bottom_at": "near k = (0.52, −0.47, 0.86)", "valence_spin_splitting_meV": 6, "valence_spin_splitting_coefficient_α_eV_Å": 0.06, "conduction_spin_splitting_meV": 53, "conduction_spin_splitting_coefficient_α_eV_Å": 0.37}, "ground_state": {"method": "r²SCAN", "program": "dft", "energy_above_hull_meV_per_atom": 126, "magnetic_order": "none"}, "notes_on_the_results": {"notes": ["r²SCAN's gap with the coupling, 1.22 eV, is well under HSE06's with spin–orbit coupling, 2.14, which can make the spin splittings many times too large.", "Without the coupling, neither edge is a threefold level that lies clear of the other bands, so no split-off energy is given.", "Spins at the valence edge: the band's two branches lie 5.5 meV apart. The edge lies 0.106 Å⁻¹ from the zone-boundary point k = (0, 0, 1.5), where time reversal makes them meet, and under 1 meV higher than the band there. Near that point they part by 2αk, with a linear coefficient α of 0.06 eV Å across [0 0 1] and under 0.05 along it. The spins point towards the point or away from it, in a radial pattern, one way where k lies along [0 0 1] and the other way where it lies across that. Their component along any one axis makes up at most 44% of their squared length, with each direction of k weighted by its splitting squared. Rashba's pattern makes up 3% of the spins' squared length, with the same weights.", "Spins at the conduction edge: the band's two branches lie 53 meV apart. The edge lies 0.080 Å⁻¹ from the zone-boundary point k = (0, 0.5, 1), where time reversal makes them meet, and 16 meV lower than the band there. Near that point they part by 2αk, with a linear coefficient α of 0.37 eV Å roughly along [3 2 1], 0.18 roughly along [2 2 −1], and next to nothing at right angles to both. The spins mix Rashba's pattern with a radial one. Their component along any one axis makes up at most 81% of their squared length, with each direction of k weighted by its splitting squared. Rashba's pattern makes up 41% of the spins' squared length, with the same weights."]}, "run_times": {"this_property": ["r²SCAN+SOC single point with band energies (10 atoms, 4×4×4 k-mesh, with a search for the band edges over many further k-points): 28 s on 16 vCPUs (Intel Xeon)."]}}